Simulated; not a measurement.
{"formula": "TaP2NCl12", "space_group": "C2/c", "property": "electric field gradients and quadrupole couplings", "method": {"name": "r²SCAN+rVV10", "program": "dft", "known_error": "In our tests on 74 crystals, 83 quadrupole couplings of various elements lay typically 10% from the measured ones, and within 25% four times in five, though small ones can be far off."}, "notes": ["The gradients are for atoms at rest. Vzz is the tensor's principal value of largest size. A coupling is the size of eQVzz/h, for the isotope's tabulated quadrupole moment Q (Stone, IAEA, INDC(NDS)-0833, 2021). A site's number counts its element's sites in the structure's order.", "Spin–orbit coupling is left out, which can move the gradients at and beside Ta. In our tests it moved some heavy elements' by next to nothing, and Bi's in Bi₂Se₃ by over half.", "The remaining notes are on the crystal's structure and ground state.", "In a crystal of molecules, the gap in r²SCAN+rVV10 was typically 35 to 45% narrower than by G₀W₀ in our tests."], "caution": "Some of these results are doubtful; see the notes after them.", "structure": {"cell": {"a": 13.353, "b": 8.493, "c": 14.904, "beta": 104.41}, "sites": [["Ta", "4a", 0, 0, 0], ["P", "8f", 0.1135, 0.4224, 0.2711], ["N", "4e", 0, 0.3637, 0.25], ["Cl", "8f", 0.0407, 0.2708, 0.5068], ["Cl", "8f", 0.0725, 0.0186, 0.1606], ["Cl", "8f", 0.1323, 0.3642, 0.8258], ["Cl", "8f", 0.1628, 0.061, 0.9728], ["Cl", "8f", 0.1679, 0.4286, 0.1598], ["Cl", "8f", 0.2046, 0.2794, 0.3575]], "relaxed_in": "r²SCAN+rVV10", "starting_structure": "a measured one from the Crystallography Open Database"}, "values": {"sites": {"Ta": {"Vzz_1e21_V_per_m2": 3.45, "asymmetry": 0.87, "isotope": "181Ta", "quadrupole_coupling_size_MHz": 264, "highest_NQR_line_MHz": 52.0}, "P": {"Vzz_1e21_V_per_m2": -4.69, "asymmetry": 0.11}, "N": {"Vzz_1e21_V_per_m2": 6.69, "asymmetry": 0.17, "isotope": "14N", "quadrupole_coupling_size_MHz": 3.31, "highest_NQR_line_MHz": 2.62}, "Cl1": {"Vzz_1e21_V_per_m2": 8.59, "asymmetry": 0.08, "Vzz_axis": "towards a neighbouring Ta", "isotope": "35Cl", "quadrupole_coupling_size_MHz": 17.0, "highest_NQR_line_MHz": 8.49}, "Cl2": {"Vzz_1e21_V_per_m2": 8.31, "asymmetry": 0.04, "Vzz_axis": "towards a neighbouring Ta", "isotope": "35Cl", "quadrupole_coupling_size_MHz": 16.4, "highest_NQR_line_MHz": 8.21}, "Cl3": {"Vzz_1e21_V_per_m2": 30.5, "asymmetry": 0.03, "Vzz_axis": "towards a neighbouring P", "isotope": "35Cl", "quadrupole_coupling_size_MHz": 60.3, "highest_NQR_line_MHz": 30.2}, "Cl4": {"Vzz_1e21_V_per_m2": 9.06, "asymmetry": 0.08, "Vzz_axis": "towards a neighbouring Ta", "isotope": "35Cl", "quadrupole_coupling_size_MHz": 17.9, "highest_NQR_line_MHz": 8.96}, "Cl5": {"Vzz_1e21_V_per_m2": 30.8, "asymmetry": 0.04, "Vzz_axis": "towards a neighbouring P", "isotope": "35Cl", "quadrupole_coupling_size_MHz": 60.9, "highest_NQR_line_MHz": 30.5}, "Cl6": {"Vzz_1e21_V_per_m2": 31.5, "asymmetry": 0.06, "Vzz_axis": "towards a neighbouring P", "isotope": "35Cl", "quadrupole_coupling_size_MHz": 62.1, "highest_NQR_line_MHz": 31.1}}}, "ground_state": {"method": "r²SCAN+rVV10", "program": "dft", "energy_above_hull_meV_per_atom": 0, "magnetic_order": "none"}, "notes_on_the_results": {"notes": ["By Löwdin's projections, Cl3's p orbital along the axis of Vzz holds 1.37 electrons, and the two across it 1.90 each on average; Cl5's p orbital along the axis of Vzz holds 1.37 electrons, and the two across it 1.90 each on average; Cl6's p orbital along the axis of Vzz holds 1.36 electrons, and the two across it 1.90 each on average. These counts move charge from anions to cations, so they compare only between sites with like neighbours, and to about 0.03 electron. In our tests such counts followed large changes of a gradient, but not always those of about 10%.", "Where the asymmetry is near 1, Vzz's sign and axis say little."]}, "run_times": {"this_property": ["r²SCAN+rVV10 single point with electric field gradients (32 atoms, 64 k-points): 24 s on 16 vCPUs (AMD EPYC).", "r²SCAN+rVV10 single point (32 atoms, 64 k-points): 34 s on 16 vCPUs (AMD EPYC).", "Together these used 15 vCPU-minutes."]}}